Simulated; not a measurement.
{"formula": "ZnBeSe2", "space_group": "Cm", "property": "piezoelectric response", "method": {"name": "r²SCAN, from the Berry phases and stresses of strained cells, the Born charges and the vibrations at Γ, at 0 K", "program": "dft", "known_error": "In our tests of r²SCAN on three crystals like wurtzite, d₃₃ was 2 to 20% from the measured one, and a soft crystal's coefficients, or those whose electrons' and atoms' parts largely cancel, can be much further off."}, "notes": ["The coefficients are the independent ones of one domain, in Voigt's notation, with x along a and y in the plane of a and b. e is for a held strain, and d for a free crystal. Both change sign in the inverted crystal.", "The remaining notes are on the crystal's structure and ground state.", "The gap in r²SCAN is typically 20 to 30% too narrow, by our tests."], "caution": "Some of these results are doubtful; see the notes after them.", "structure": {"cell": {"a": 12.651, "b": 3.815, "c": 6.663, "beta": 99.62}, "sites": [["Zn", "2a", 0, 0, 0], ["Zn", "2a", 0.244, 0, 0.7361], ["Be", "2a", 0.4933, 0, 0.4861], ["Be", "2a", 0.7489, 0, 0.2486], ["Se", "2a", 0.1955, 0, 0.0757], ["Se", "2a", 0.4391, 0, 0.7872], ["Se", "2a", 0.6731, 0, 0.5305], ["Se", "2a", 0.9292, 0, 0.3205]], "relaxed_in": "r²SCAN", "starting_structure": "a calculated one from the Alexandria database"}, "values": {"largest_longitudinal_e_C_per_m2": 0.13, "largest_longitudinal_d_pC_per_N": 1.2, "largest_shear_d_pC_per_N": 2.5, "size_of_hydrostatic_d_pC_per_N": 0.2, "largest_longitudinal_g_mV_m_per_N": 16.2, "largest_thickness_coupling_k2_percent": 0.2, "largest_shear_thickness_coupling_k2_percent": 0.4, "largest_clamped_film_e31f_C_per_m2": 0.12, "largest_harvesting_figure_GPa": 0.18, "e_C_per_m2": {"e11": -0.07, "e12": 0.04, "e13": 0.06, "e15": -0.03, "e24": 0.11, "e26": 0.07, "e31": -0.04, "e32": 0.06, "e33": -0.04, "e35": 0.04}, "d_pC_per_N": {"d11": -0.7, "d12": 0.3, "d13": 0.5, "d15": -0.6, "d24": 2.1, "d26": 1.4, "d31": -0.4, "d32": 0.7, "d33": -0.3, "d35": 0.8}, "elastic_constants_GPa": {"C11": 141, "C12": 31.8, "C13": 43.0, "C22": 130, "C23": 49.3, "C33": 128, "C44": 47.8, "C55": 42.5, "C66": 31.8, "C15": 4.0, "C25": 9.6, "C35": -14.4, "C46": 9.8}}, "ground_state": {"method": "r²SCAN", "program": "dft", "energy_above_hull_meV_per_atom": 19, "magnetic_order": "none"}, "notes_on_the_results": {"notes": ["The longitudinal e is largest in size along (x, y, z) = (0.27, 0.82, 0.51), at +0.13 C/m². Of that, +0.78 comes from the electrons with the atoms held, and −0.65 from the atoms' shifts.", "A plate's most nearly longitudinal thickness vibration has a coupling k² of up to 0.2%, with the plate's normal along (x, y, z) = (0.28, 0.83, 0.49). Along it, the static permittivity with the cell held is 8.7, and the stiffness against stretching is 140 GPa. A shear thickness vibration's k² is up to 0.4%, with the normal along b. Its motion is along (x, y, z) = (0.43, 0.00, 0.90), with an e of 0.13 C/m² in size and a stiffness at zero field of 52.5 GPa. The static permittivity along that normal is 8.7.", "In a film that its substrate holds in the plane, the transverse coefficient e₃₁,f, which is the charge on its faces for a stretch in the plane, is up to 0.12 C/m² in size, with the film's normal along (x, y, z) = (0.28, 0.82, 0.50). With that normal, e₃₁,f is −0.12 C/m² for a stretch along (x, y, z) = (0.59, −0.56, 0.59), against −0.08 for one across that. Of the −0.12, −0.61 comes from the electrons with the atoms held, and +0.49 from the atoms' shifts. The harvesting figure e₃₁,f²/ε is up to 0.18 GPa, with the normal along (x, y, z) = (0.28, 0.82, 0.50), where the film's relative permittivity is 8.7.", "In size, the largest longitudinal d is 1.2 pC/N, along (x, y, z) = (0.28, 0.82, 0.50). The largest voltage coefficient g of a plate with electrodes on its faces, which is d over the free crystal's permittivity, both along its normal, is 16.2 mV m/N, along (x, y, z) = (0.28, 0.82, 0.50). The largest shear coefficient of any cut is 2.5 pC/N in size, with the field along b, and the shear in a plane that contains the field. The hydrostatic coefficient, which is the polarisation that an equal pressure on all sides gives, is 0.2 pC/N in size.", "The electrons' and the atoms' parts largely cancel, so e and the figures that follow from it are rough."]}, "run_times": {"this_property": ["r²SCAN DFPT Γ-point phonons, permittivity and Born charges with their ground state (8 atoms, 72 k-points, 270-point k-mesh for the density and further k-points of its own for the field's response): 67 s on 16 vCPUs (AMD EPYC).", "r²SCAN single point with Berry-phase polarisation, 9 runs (8 atoms, 196 k-points): 16 to 30 s each on 4 vCPUs, summing to 3.5 min.", "Together these used 32 vCPU-minutes."]}}